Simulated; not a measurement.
{"formula": "Sr2ZnAsN", "space_group": "P2_1/m", "property": "effective masses", "method": {"name": "r²SCAN without spin–orbit coupling or phonons, as the bare bands' conductivity masses, averaged over each edge's carriers at 300 K", "program": "The DFT code and BoltzTraP2 26.3.1", "known_error": "In our tests against HSE06 with spin–orbit coupling, r²SCAN's mean masses were 8% off for the electrons of 12 semiconductors and 13% off for the holes of nine, which were mostly too light."}, "notes": ["A carrier's mass is the harmonic mean over directions.", "The distance to the next band is the least at one k-point, among the states within 0.1 eV of the edge.", "Coordinates of k are in the reciprocal axes of the conventional cell."], "values": {"electron_mass_mₑ": 0.82, "electron_masses_by_direction_mₑ": {"at 20° from [101]": 0.63, "along b": 0.66, "at 7° from [10−1]": 1.8}, "electron_density_of_states_mass_mₑ": 2.3, "effective_density_of_conduction_states_at_300_K_per_cm3": 8.7e+19, "conduction_bottom_at": "near k = (0.33, 0.5, −0.25)", "distance_to_the_next_conduction_band_eV": 0.0, "hole_mass_mₑ": 0.29, "hole_masses_by_direction_mₑ": {"along b": 0.11, "at 3° from c": 1.0, "at 3° from the normal to the bc plane": 3.2}, "hole_density_of_states_mass_mₑ": 0.64, "effective_density_of_valence_states_at_300_K_per_cm3": 1.3e+19, "valence_top_at": "Γ", "distance_to_the_next_valence_band_eV": 0.56}, "structure": {"cell": {"a": 6.885, "b": 4.024, "c": 8.589, "beta": 108.11}, "sites": [["Sr", "2e", 0.1851, 0.25, 0.3767], ["Sr", "2e", 0.2015, 0.25, 0.9665], ["Zn", "2e", 0.5355, 0.25, 0.751], ["As", "2e", 0.6789, 0.25, 0.3008], ["N", "2e", 0.8265, 0.25, 0.8278]], "relaxed_in": "r²SCAN", "starting_structure": "a calculated one from the Alexandria database"}, "ground_state": {"method": "r²SCAN", "program": "dft", "energy_above_hull_meV_per_atom": 0, "magnetic_order": "none"}, "notes_on_the_results": {"notes": ["Two bands meet at the conduction bottom.", "The remaining notes are on the crystal's structure and ground state.", "At its size, the gap in r²SCAN is typically 20 to 40% too narrow, by our tests, and can be under half the real one."]}, "run_times": {"this_property": ["r²SCAN single point with band energies, 2 runs (10 atoms, 48 k-points): 10 s (bands at 1 k-point) and 21 s (bands at 74 k-points) on 4 vCPUs (AMD EPYC).", "r²SCAN single point with band energies, 4 runs (10 atoms, 48 k-points): from 9 s (bands at 287 k-points) to 11 s (bands at 320 k-points) on 16 vCPUs (AMD EPYC), summing to 38 s.", "BoltzTraP2, band interpolation and Boltzmann transport (10 atoms, 4 bands, 576 irreducible k-points): 6 s on 4 vCPUs (AMD EPYC).", "Together these used 13 vCPU-minutes."]}}